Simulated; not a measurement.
{"formula": "KNa2PO3S", "space_group": "Cm", "property": "Bader charges", "method": {"name": "r²SCAN, with Bader's analysis of the density", "program": "our DFT code", "known_error": "In our tests on over 100 crystals, our DFT code's and VASP's mean charges of an element differed by 0.01 e in the median, and by about 0.3 e at most, in perchlorates, where our DFT code's match a calculation with all the electrons."}, "notes": ["A Bader charge is not an oxidation state: in a salt it's usually smaller, and in an alloy it also counts how the atoms share the space.", "Our own script averages the atoms' charges, and gives any maximum of the density on a bond between two like atoms of a non-metal or metalloid to those atoms.", "The remaining notes are on the crystal's structure and ground state.", "The gap in r²SCAN is typically 20 to 30% too narrow, by our tests."], "structure": {"cell": {"a": 7.671, "b": 7.9, "c": 5.483, "beta": 127.86}, "sites": [["K", "2a", 0, 0, 0], ["Na", "4b", -0.0012, 0.2845, 0.4565], ["P", "2a", 0.3932, 0, 0.8911], ["O", "2a", 0.3785, 0, 0.5991], ["O", "4b", 0.2905, 0.1608, 0.9123], ["S", "2a", 0.724, 0, 0.29]], "relaxed_in": "r²SCAN", "starting_structure": "a calculated one from the Open Quantum Materials Database"}, "values": {"mean_charges_e": {"K": 0.85, "Na": 0.87, "P": 3.42, "O": -1.6, "S": -1.22}, "mean_basin_volumes_Å3": {"K": 20.2, "Na": 9.0, "P": 4.3, "O": 18.3, "S": 33.7}}, "ground_state": {"method": "r²SCAN", "program": "our DFT code", "energy_above_hull_meV_per_atom": 14, "magnetic_order": "none"}, "run_times": {"this_property": ["Our DFT code, r²SCAN single point with Bader charges (8 atoms, 294 k-points): 27 s on 4 vCPUs (Intel Xeon)."]}}